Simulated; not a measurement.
{"formula": "AgMn3(BO3)4", "space_group": "R32", "property": "magnetic moments under pressure", "method": {"name": "r²SCAN+U (U = 1.7 eV on Mn), from cells of slightly less and more volume with the shape and atoms relaxed, at 0 K", "program": "dft", "known_error": "In our tests of r²SCAN on three strongly magnetic metals, the net moment's fall with pressure was within 12% of the measured one in two of them, but three times too small in YFe₂, and in 29 crystals whose d ln m/d ln V was 1 or more, another meta-GGA found no magnetic order in half, and typically differed by a factor of two in the rest."}, "notes": ["The remaining notes are on the crystal's structure and ground state.", "r²SCAN+U can choose the wrong magnetic order, or give one to a crystal that really has none."], "caution": "Some of these results are doubtful; see the notes after them.", "structure": {"cell": {"a": 9.43, "c": 7.482}, "sites": [["Ag", "3a", 0, 0, 0], ["Mn", "9d", 0.5501, 0, 0], ["B", "3b", 0, 0, 0.5], ["B", "9e", 0.4447, 0, 0.5], ["O", "9e", 0.5924, 0, 0.5], ["O", "9e", 0.8541, 0, 0.5], ["O", "18f", 0.0281, 0.2162, 0.1979]], "relaxed_in": "r²SCAN+U (U = 1.7 eV on Mn)", "starting_structure": "a calculated one from the Alexandria database"}, "values": {"log_moment_slope_with_log_volume": 0.67, "hydrostatic_bulk_modulus_GPa": 151}, "ground_state": {"method": "r²SCAN+U", "program": "dft", "energy_above_hull_meV_per_atom": 54, "magnetic_order": "ferromagnetic"}, "notes_on_the_results": {"notes": ["With 2% less and more volume (steps of 0.02 in ln V), and the shape and atoms relaxed, in the same magnetic order, the pressure changes by +3.17 and −2.87 GPa, which is a bulk modulus of 151 GPa. Each 1% of volume changes a by 0.17% and c by 0.66%.", "The integral of the spin density's size, which is 0.59 μB per atom, changes by −1.30% when squeezed and by +1.40% when stretched, so d ln m/d ln V is 0.67. The net moment doesn't change.", "Its elastic constants didn't settle whether the structure is mechanically stable, and these results are for it with its symmetry kept.", "The remaining notes are on the crystal's structure and ground state.", "The gap depends on the magnetic order: on the k-points of the final runs in r²SCAN+U, an order with opposed spins at +16.0 meV per Mn has a gap of about 0.8 eV, where the given order has none.", "The crystal comes out as a metal with its U, which suits insulators: a U favours moments, and an order of charges or orbitals that would open a gap can be missed."]}, "run_times": {"this_property": ["r²SCAN+U relaxation in a fixed cell, 5 runs (20 atoms, 540 k-points, spin-polarised): from 45 s (2 steps) to 92 s (5 steps) on 16 vCPUs (AMD EPYC), summing to 5.4 min."]}}